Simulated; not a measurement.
{"formula": "MoFe2Pt5", "space_group": "Pbam", "property": "orbital make-up of the electronic states", "method": {"name": "r²SCAN, with Löwdin's projections of the states", "program": "our DFT code", "known_error": "In our tests on 61 crystals, our DFT code and VASP agreed within 0.05 eV on a centre and 1 point on a share nine times in ten, but another choice of orbitals often changes a share by 10 to 60% of itself, and typically moves a centre by 0.1 eV, or by 0.3 for an early metal's d and 0.7 for a metal's p."}, "notes": ["Our DFT code projects the states on free atoms' orbitals, made orthogonal by Löwdin's method, and our own script averages over energy, so counts and shares are approximate.", "A shell's centre is the mean energy of the middle 80% of its filled states, over all its element's atoms, and its marks are the means around their 10% and 90% points. Its count includes its share of the bonds, so a formally empty shell has one too.", "Energies are from the Fermi level, and states are counted down to −12 eV, or −17 for Mo 4d. A shell may have gaps between its marks, so its centre is a mean and needn't be a level. Weight in a distant band can pull a mark far out, and the centre too.", "Densities of states are of both spins, and are converged to about 5%, except beside narrow peaks and in dips. Those at the Fermi level are averaged over about 0.1 eV, so beside a steep edge they take in its tail.", "The rest of the states lies in shells that aren't named, such as most elements' outer s, or in no orbital, as between the atoms. Most metals' empty p shells aren't projected on, so their neighbours' counts and shares take in part of that weight.", "These states are calculated without spin–orbit coupling, which would split Pt 5d.", "The remaining notes are on the crystal's structure and ground state.", "r²SCAN puts the magnetic metals Cr, Fe and Co too low in energy beside many of their compounds, so one that has been made can seem unstable, most of all where that element is among its competing phases.", "r²SCAN can give a metal moments that are too large, or that the real one lacks, and can choose the wrong order."], "caution": "The crystal's structure or ground state is in some doubt; see the notes after the results.", "structure": {"cell": {"a": 5.481, "b": 11.049, "c": 3.87}, "sites": [["Mo", "2a", 0, 0, 0], ["Fe", "4h", 0.2539, 0.1261, 0.5], ["Pt", "2c", 0, 0.5, 0], ["Pt", "4g", 0.002, 0.2449, 0], ["Pt", "4h", 0.2424, 0.881, 0.5]], "relaxed_in": "r²SCAN", "starting_structure": "a calculated one from the Alexandria database"}, "values": {"filled_shells": {"Mo 4d": {"electrons_per_atom": 5.2, "centre_eV": -3.11, "lower_mark_eV": -6.3, "upper_mark_eV": -0.4}, "Fe 3d": {"electrons_per_atom": 6.4, "centre_eV": -3.74, "lower_mark_eV": -5.9, "upper_mark_eV": -1.1}, "Pt 5d": {"electrons_per_atom": 8.9, "centre_eV": -3.86, "lower_mark_eV": -6.3, "upper_mark_eV": -1.4}}, "states_at_the_fermi_level_per_eV_per_atom": 0.63, "mean_states_per_eV_per_atom_in_ranges_from_the_fermi_level": {"−1.5 to 0 eV": 0.81, "−0.3 to 0 eV": 0.68, "0 to 0.3 eV": 0.57, "0 to 1.5 eV": 0.95}, "shares_at_the_fermi_level_percent": {"Pt 5d": 41, "Fe 3d": 26, "Mo 4d": 19, "the rest": 13}, "states_at_the_fermi_level_per_eV_per_atom_of_its_element": {"Mo 4d": 0.98, "Fe 3d": 0.67, "Pt 5d": 0.41}}, "ground_state": {"method": "r²SCAN", "program": "our DFT code", "energy_above_hull_meV_per_atom": 68, "magnetic_order": "antiferromagnetic"}, "notes_on_the_results": {"notes": ["Within 1.5 eV of the Fermi level the density of states, per eV and atom and averaged over about 0.1 eV, is highest (1.30) at +1.25 eV. Within 1.5 eV of the Fermi level it is lowest (0.57) at +0.20 eV.", "The remaining notes are on the crystal's structure and ground state.", "In its magnetic order, a distortion shifts atoms by up to 0.02 Å, which is averaged out in the structure that is given."]}, "run_times": {"this_property": ["Our DFT code, r²SCAN single point with density of states (32 atoms, 144 k-points, 714-point k-mesh for the density of states, spin-polarised): 7.8 min on 16 vCPUs (Intel Xeon)."]}}